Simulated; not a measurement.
{"formula": "BaMg2F7", "space_group": "Cmmm", "property": "orbital make-up of the electronic states", "method": {"name": "r²SCAN, with Löwdin's projections of the states", "program": "our DFT code", "known_error": "In our tests on 61 crystals, our DFT code and VASP agreed within 0.05 eV on a centre and 1 point on a share nine times in ten, but another choice of orbitals often changes a share by 10 to 60% of itself, and typically moves a centre by 0.1 eV, or by 0.3 for an early metal's d and 0.7 for a metal's p."}, "notes": ["Our DFT code projects the states on free atoms' orbitals, made orthogonal by Löwdin's method, and our own script averages over energy, so counts and shares are approximate.", "A shell's centre is the mean energy of the middle 80% of its filled states, over all its element's atoms, and its marks are the means around their 10% and 90% points. Its count includes its share of the bonds, so a formally empty shell has one too.", "What a shell has below the lowest energy that is counted, as in the 2s bands of N, O and F, is left out, so its count can be short.", "Energies are from the valence-band top, and states are counted down to −12 eV, or −17 for Ba 5p. A shell may have gaps between its marks, so its centre is a mean and needn't be a level. Weight in a distant band can pull a mark far out, and the centre too.", "The shares of the highest filled and the lowest empty state are means over any states that are degenerate with them. Those within 0.3 eV can differ, since a flatter band nearby can outweigh that state.", "The rest of the states lies in shells that aren't named, such as most elements' outer s, or in no orbital, as between the atoms. Most metals' empty p shells aren't projected on, so their neighbours' counts and shares take in part of that weight.", "The empty d shell of Ba is projected on for the shares, and not for the counts.", "The d shell of Ba is wide enough to take in part of the neighbours' states, so its weight in the filled states can be too high.", "These states are calculated without spin–orbit coupling, which would split Ba 5p.", "The remaining notes are on the crystal's structure and ground state.", "Where the moments lie on non-metals, the gap in r²SCAN can be far narrower than a hybrid functional's.", "r²SCAN can choose the wrong magnetic order, or give one to a crystal that really has none."], "values": {"filled_shells": {"Ba 5p": {"electrons_per_atom": 6.0, "centre_eV": -8.55, "lower_mark_eV": -8.8, "upper_mark_eV": -7.3}, "F 2p": {"electrons_per_atom": 5.7, "centre_eV": -1.5, "lower_mark_eV": -3.3, "upper_mark_eV": -0.3}}, "shares_within_0.3_eV_of_the_valence_band_top_percent": {"F 2p": 99, "the rest": 1}, "shares_within_0.3_eV_of_the_conduction_band_bottom_percent": {"F 2p": 99, "the rest": 1}, "shares_of_the_highest_filled_state_percent": {"F 2p": 100}, "shares_of_the_lowest_empty_state_percent": {"F 2p": 99, "the rest": 1}}, "structure": {"cell": {"a": 6.335, "b": 10.525, "c": 3.897}, "sites": [["Ba", "2a", 0, 0, 0], ["Mg", "4j", 0, 0.2946, 0.5], ["F", "2c", 0.5, 0, 0.5], ["F", "4i", 0, 0.2791, 0], ["F", "8q", 0.2023, 0.1337, 0.5]], "relaxed_in": "r²SCAN", "starting_structure": "a calculated one from the Alexandria database"}, "ground_state": {"method": "r²SCAN", "program": "our DFT code", "energy_above_hull_meV_per_atom": 97, "magnetic_order": "antiferromagnetic"}, "notes_on_the_results": {"notes": ["The highest energy at which Ba 5p holds most of the states is −8.32 eV, and the next band begins 3.70 eV above that."]}, "run_times": {"this_property": ["Our DFT code, r²SCAN single point with density of states, 2 runs (20 atoms, 150 k-points, 810-point k-mesh for the density of states, spin-polarised): 44 to 47 s each on 16 vCPUs (AMD EPYC).", "Of these, the runs added for the analysis of the shells (methods run: r²SCAN) used 13 vCPU-minutes.", "Of these, the runs added for the analysis of the band edges (methods run: r²SCAN) used 12 vCPU-minutes.", "A calculation may also rest on runs that weren't added for it."]}}